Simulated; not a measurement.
{"formula": "GeIBr", "space_group": "P3m1", "property": "refractive index and optical absorption", "method": {"name": "r²SCAN+rVV10 by independent particles, moved to HSE06's gap, without excitons, local fields, phonons or spin–orbit coupling", "program": "dft", "known_error": "In our tests on 54 crystals with direct gaps over 1.2 eV, it missed the refractive index measured below the gap by 3% on average, while Abbe numbers were about a quarter too high, and absorption near the edge was often only half the measured."}, "notes": ["Local fields would lower the index and the absorption most for light polarised perpendicular to its layers. In our tests on four layered semiconductors, that index less the one within the layers was 0.2 to 0.6 too high, so a large birefringence may be half the real one, and a small one many times too small or of the wrong sign. If p, d or f levels of I form a band edge, spin–orbit coupling mixes them, which can brighten a weak or forbidden transition, though not one that parity forbids, and can shrink the spread between polarisations.", "The onsets share the error of HSE06's gap. In our tests on 31 oxides and halides of Zn, Cd, Ga, In, Ge, Sn or Sb, HSE06's gap was nearly always narrower than the measured one, by 0.55 eV on average.", "The remaining notes are on the crystal's structure and ground state.", "The gap of a halide in r²SCAN+rVV10 is typically 25 to 35% too narrow, by our tests.", "With spin–orbit coupling a gap in r²SCAN+rVV10 is usually too narrow, so it needn't be nearer the real one than the gap without."], "caution": "Some of these results are doubtful; see the notes after them.", "values": {"refractive_index_at_long_wavelengths": 2.63, "electronic_permittivity": 6.91, "refractive_index_at_589_nm": 2.87, "refractive_index_at_589_nm_by_polarisation": {"across c": 2.93, "along c": 2.74}, "birefringence_at_long_wavelengths": 0.133, "birefringence_at_589_nm": 0.19, "abbe_number": 8.4, "onset_of_direct_absorption_at_1_per_μm_eV": 3.0, "onset_above_band_gap_eV": 0.2, "onset_of_direct_absorption_at_10_per_μm_eV": 3.22, "direct_absorption_at_589_nm_per_μm": 0, "efficiency_of_an_ideal_solar_cell_0.5_μm_thick_by_direct_absorption_percent": 4.8}, "structure": {"cell": {"a": 4.116, "c": 6.577}, "sites": [["Ge", "1a", 0, 0, 0], ["I", "1b", "1/3", "2/3", 0.2723], ["Br", "1c", "2/3", "1/3", 0.7639]], "relaxed_in": "r²SCAN+rVV10", "starting_structure": "a calculated one from the Open Quantum Materials Database"}, "ground_state": {"method": "r²SCAN+rVV10", "program": "dft", "energy_above_hull_meV_per_atom": 10, "magnetic_order": "none"}, "notes_on_the_results": {"notes": ["Every transition is moved up by 0.45 eV, which makes the least direct gap 2.84 eV, as in HSE06. The band gap in HSE06 is 2.81 eV, and without phonons nothing is absorbed between the two.", "The transition across r²SCAN+rVV10's least direct gap, at A, is weak: its Kane energy 2|p|²/m is 0.84 eV, as a mean over polarisations (0.00 across c and 2.5 along c). The first transition at that point whose mean Kane energy is 1 eV or more lies 0.74 eV higher.", "Some polarisation reaches 1 per μm at 2.87 eV, and at 3.10 eV all of them do, a spread of 0.23 eV. By axis, it is first reached at 3.10 eV across c and 2.87 eV along c.", "Up to 10 eV, the mean ε₂, smoothed by 0.1 eV, has peaks of 16 at 4.9 eV and 4.9 at 9.5 eV.", "Sunlight (AM1.5G) offers 3.0 mA/cm² above the band gap of 2.81 eV, of which a film 500 nm thick on a mirror, with no reflection at its front, absorbs 2.1. With only the radiative loss of a perfect absorber with that gap, a film's efficiency would be 4.8%.", "Spin–orbit coupling, which is left out, narrows the least direct gap by 0.15 eV, and may move the onsets by as much. The Abbe number would be lower, with the edge so near to blue light."]}, "run_times": {"this_property": ["HSE06 single point with band energies (3 atoms, 144 k-points, bands at 3 k-points): 15 s on 16 vCPUs (AMD EPYC).", "r²SCAN+rVV10 single point with independent-particle optics (3 atoms, 240 k-points, 37 bands, k·p interpolation between the k-points): 10 s on 4 vCPUs (AMD EPYC).", "r²SCAN+rVV10 single point with independent-particle optics (3 atoms, 240 k-points, 1 k-point for the optics, 7 empty bands): 9 s on 4 vCPUs (AMD EPYC).", "Together these used 5.3 vCPU-minutes."]}}